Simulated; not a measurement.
{"formula": "GdAgGe", "space_group": "P-62m", "property": "relaxed structure and ground state", "method": {"name": "r²SCAN", "program": "VASP 6.6.1", "in_general": "The crystal is relaxed with density functional theory in VASP, a plane-wave PAW code, using r²SCAN, a meta-GGA functional, with spin. DFT starts from a learned potential's guess (PET-MAD or PET-OMat) where that lies near the starting structure, and from the starting structure too where the guess goes far. A few collinear magnetic orders are tried wherever a moment survives, and the relaxation keeps the starting symmetry unless such an order lowers it. All this is at 0 K, for perfectly ordered crystals, without zero-point energy, spin–orbit coupling, a Hubbard U or long-range dispersion forces. VASP gives the energies, forces and stresses, and our own optimiser moves the atoms and the cell, with the stress corrected for the finite cutoff."}, "structure": {"cell": {"a": 7.192, "c": 4.24}, "sites": [["Gd", "3f", 0.415, 0, 0], ["Ag", "3g", 0.7501, 0, 0.5], ["Ge", "1a", 0, 0, 0], ["Ge", "2d", "1/3", "2/3", 0.5]], "relaxed_in": "r²SCAN", "starting_structure": "a measured one from the Crystallography Open Database", "before_relaxation": {"space_group": "P-62m", "cell": {"a": 7.165, "c": 4.234}, "sites": [["Gd", "3f", 0.4167, 0, 0], ["Ag", "3g", 0.7513, 0, 0.5], ["Ge", "1a", 0, 0, 0], ["Ge", "2d", "1/3", "2/3", 0.5]]}}, "values": {"volume_Å3_per_atom": 21.1, "density_g_per_cm3": 8.86, "formation_energy_eV_per_atom": -0.677, "cohesive_energy_eV_per_atom": 4.26, "band_gap_eV": 0.0, "magnetic_order": "antiferromagnetic", "net_spin_moment_μB_per_formula_unit": 0.0, "largest_atomic_spin_moment_μB": 7.09}, "measured": ["Measured at an unlisted temperature: a = 7.165 Å and c = 4.234 Å (Gibson et al., Journal of Alloys and Compounds, 1996; COD 1509361). The relaxed volume is 0.9% larger. In the measured cell, the relaxed fractional coordinates put every atom within 0.02 Å of its measured place."], "notes_on_the_results": {"notes": ["Relaxed GdAgGe: space group P-62m, 9 atoms in the primitive cell, 21.10 Å³ per atom, 8.86 g/cm³", "Neighbours: Gd has 5 Ge (1 at 2.98 and 4 at 3.03 Å), 6 Ag (2 at 3.21 and 4 at 3.36 Å) and 4 Gd at 3.75 Å. Ag has 4 Ge (2 at 2.75 and 2 at 2.78 Å), 2 Ag at 3.11 Å and 6 Gd (2 at 3.21 and 4 at 3.36 Å). Ge1 has 6 Ag at 2.78 Å and 3 Gd at 2.98 Å. Ge2 has 3 Ag at 2.75 Å and 6 Gd at 3.03 Å.", "Formation energy: −0.677 eV per atom, from ferromagnetic hcp Gd (space group P6_3/mmc), fcc Ag (space group Fm-3m) and Ge (space group Fd-3m).", "Magnetism: undecided, since the lowest states are too close to rank with confidence. One has a net moment of 2.4 μB per formula unit, and the results here are for another, which is antiferromagnetic, with no net moment. Spins are opposed in 1/3 of the Gd–Gd pairs at 3.75 Å and in none at 4.24 Å. The spins form (100) layers 1.1 to 2.6 Å apart, three up and three down. The moments within atomic spheres, whose radii are about 0.4 of each atom's shortest bond and so grow with it, are Gd ±7.09; Ge2 ±0.07 and ±0.02 μB.", "This is the lowest state found from nine collinear starts. On the structure relaxed from parallel spins, rougher runs with fewer k-points give the states these energies in meV per Gd, by the share of Gd–Gd pairs that are opposed: this order (1/3 at 3.75 Å, none at 4.24 Å and 2/3 at 5.17 Å), −9.5; 2/3 at 3.75 Å, none at 4.24 Å and 2/3 at 5.17 Å, −7.2; 2/3 at 3.75 Å, none at 4.24 Å and none at 5.17 Å, −5.0; none at 3.75 Å, all at 4.24 Å and none at 5.17 Å, −2.3; parallel, 0. With the full k-points, and relaxed only where that promised a gain, this state lies 9.1 meV per Gd below parallel spins. Relaxing this order promised next to no gain, so its structure is the one to which the parallel start relaxed. The list leaves out further states, from −2.0 up.", "Band gap (r²SCAN): none, as the valence and conduction bands overlap, by at least 0.24 eV. The density of states at the Fermi level, averaged over about 0.1 eV, is 0.08 per eV per atom."]}, "run_times": {"this_calculation": ["VASP, r²SCAN single point, 3 runs (9 atoms, spin-polarised, light settings): from 5.1 min (45 k-points) to 8.8 min (288 k-points) on 4 vCPUs, summing to 22 min.", "VASP, r²SCAN single point, 10 runs (spin-polarised): from 6.2 min (9 atoms, 360 k-points) to 46 min (18 atoms, 144 k-points, light settings) on 16 vCPUs, summing to 3.4 h.", "VASP, r²SCAN single point (18 atoms, 180 k-points, spin-polarised): 24 min on 32 vCPUs (Intel Xeon).", "The learned potential PET-OMat, finite-difference Hessian to precondition DFT's relaxation (9 atoms): 9 s on 4 vCPUs (Intel Xeon).", "VASP, r²SCAN relaxation (9 atoms, 112 k-points, spin-polarised, 4 steps): 12 min on 16 vCPUs (Intel Xeon).", "VASP, r²SCAN single point with band energies (18 atoms, 180 k-points, bands at 165 k-points, spin-polarised): 59 min on 32 vCPUs (AMD EPYC).", "Together these used 103 vCPU-hours."]}}